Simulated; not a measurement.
{"formula": "AgTcO4F", "space_group": "P-1", "property": "refractive index and optical absorption", "method": {"name": "r²SCAN+rVV10 by independent particles, moved to HSE06's gap, without excitons, local fields, phonons or spin–orbit coupling", "program": "dft", "known_error": "We have no test on magnets, and in our tests on 54 other crystals with direct gaps over 1.2 eV, it missed the refractive index measured below the gap by 3% on average."}, "notes": ["The onsets share the error of HSE06's gap. We have no test on such magnets, and in our tests on 44 magnetic insulators of 3d metals HSE06 missed the measured gap by 0.7 eV on average.", "The remaining notes are on the crystal's structure and ground state.", "Without a U, the gap in r²SCAN+rVV10 of a compound with moments on an open d shell can be several times too narrow.", "r²SCAN+rVV10 can choose the wrong magnetic order, or give one to a crystal that really has none."], "caution": "Some of these results are doubtful; see the notes after them.", "values": {"refractive_index_at_long_wavelengths": 2.47, "electronic_permittivity": 6.16, "refractive_index_at_589_nm": 3.62, "refractive_index_at_589_nm_by_polarisation": {"at 28° from a": 2.68, "at 39° from b": 3.62, "at 37° from c": 4.56}, "birefringence_at_long_wavelengths": 0.568, "birefringence_at_589_nm": 1.877, "abbe_number": null, "onset_of_direct_absorption_at_1_per_μm_eV": 1.9, "onset_above_band_gap_eV": 0.01, "onset_of_direct_absorption_at_10_per_μm_eV": 2.06, "direct_absorption_at_589_nm_per_μm": 19, "efficiency_of_an_ideal_solar_cell_0.5_μm_thick_by_direct_absorption_percent": 24.5}, "structure": {"cell": {"a": 5.218, "b": 5.578, "c": 6.849, "alpha": 75.26, "beta": 78.33, "gamma": 77.82}, "sites": [["Ag", "2i", 0.2338, 0.1202, 0.3274], ["Tc", "2i", 0.2893, 0.3721, 0.782], ["O", "2i", 0.0131, 0.4857, 0.3012], ["O", "2i", 0.2413, 0.1496, 0.0079], ["O", "2i", 0.3831, 0.6089, 0.8469], ["O", "2i", 0.4334, 0.7378, 0.3848], ["F", "2i", 0.1637, 0.0681, 0.6465]], "relaxed_in": "r²SCAN+rVV10", "starting_structure": "a calculated one from the Alexandria database"}, "ground_state": {"method": "r²SCAN+rVV10", "program": "dft", "energy_above_hull_meV_per_atom": 94, "magnetic_order": "antiferromagnetic"}, "notes_on_the_results": {"notes": ["Every transition is moved up by 1.28 eV, which makes the least direct gap 1.90 eV, as in HSE06. That is also its band gap.", "The transition across r²SCAN+rVV10's least direct gap is weak: its Kane energy 2|p|²/m is 0.05 eV, as a mean over polarisations. No transition at that point up to 3.0 eV higher has a mean Kane energy of 1 eV.", "Some polarisation reaches 1 per μm at 1.90 eV, and at 2.01 eV all of them do, a spread of 0.12 eV. The first polarisation lies at 47° from b and the last at 21° from a, 82° apart.", "Up to 9 eV, the mean ε₂, smoothed by 0.1 eV, has peaks of 6.1 at 2.2 eV, 5.0 at 4.1 eV, 5.9 at 5.6 eV and 4.8 at 6.8 eV.", "Light of 589 nm lies above the direct gap, so the index there is the real part of a complex one, which we haven't tested and which can change fast with the wavelength. The mean index doesn't rise from 656 nm to 486, where it is 3.03 and 2.45, so it has no Abbe number.", "The mean indices, the absorption, its onsets and the efficiency are from n and k averaged over the three principal polarisations, whose permittivities are the eigenvalues of the complex tensor. The electronic permittivity is the mean of those eigenvalues in the static limit, and so needn't be the mean index squared. At 589 nm the three polarisations have indices of 2.69, 3.62 and 4.56, and coefficients 4πk/λ of 8.9, 13 and 35 per μm. The onsets that are given for single polarisations are for linear ones, which needn't be these. Where the polarisations differ much, a real film or powder can be far from their mean, depending on its grains' size and orientation.", "Sunlight (AM1.5G) offers 17.0 mA/cm² above the band gap of 1.90 eV, of which a film 500 nm thick on a mirror, with no reflection at its front, absorbs 16.6. With only the radiative loss of a perfect absorber with that gap, a film's efficiency would be 24.5%. That is as uncertain as the absorption near the edge.", "The shift exceeds the gap that it corrects, so the strength of the absorption near the edge is uncertain. Where that absorption is strong, the index is uncertain too, even at long wavelengths. In a magnet one shift for all transitions is crude, and those within an ion's own shell, which colour many such crystals, are missing.", "The remaining notes are on the crystal's structure and ground state.", "The crystal's relaxation began in space group C2/m with 14 atoms in the primitive cell, and didn't keep that symmetry."]}, "run_times": {"this_property": ["HSE06 single point with band energies (28 atoms, 3×3×3 k-mesh, bands at 9 k-points, spin-polarised): 5.7 min on 16 vCPUs (Intel Xeon).", "PBEsol+U single point (28 atoms, 8 k-points, spin-polarised): 31 s on 4 vCPUs (Intel Xeon).", "PBEsol+U single point (28 atoms, 8 k-points, spin-polarised): 7 s on 16 vCPUs (Intel Xeon).", "PBEsol+U search for the lowest filling of the orbitals (28 atoms, 8 k-points, spin-polarised, light settings): 14 s on 4 vCPUs (Intel Xeon).", "HSE06 single point with band energies (28 atoms, 3×3×3 k-mesh, bands at 9 k-points, spin-polarised): 18 min on 16 vCPUs (Intel Xeon).", "r²SCAN+rVV10 single point with independent-particle optics, 2 runs (28 atoms, 128 k-points, spin-polarised): 79 s (1 k-point for the optics, 56 empty bands) and 38 min (101 empty bands, k·p interpolation between the k-points) on 16 vCPUs (Intel Xeon).", "Together these used 17 vCPU-hours."]}}